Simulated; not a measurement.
{"formula": "Y2NiGa", "space_group": "P4/mmm", "property": "Bader charges", "method": {"name": "r²SCAN, with Bader's analysis of the density", "program": "our DFT code", "known_error": "In our tests on over 100 crystals, our DFT code's and VASP's mean charges of an element differed by 0.01 e in the median, and by about 0.3 e at most, in perchlorates, where our DFT code's match a calculation with all the electrons."}, "notes": ["A Bader charge is not an oxidation state: in a salt it's usually smaller, and in an alloy it also counts how the atoms share the space.", "Our own script averages the atoms' charges, and gives any maximum of the density on a bond between two like atoms of a non-metal or metalloid to those atoms.", "Electrons between the atoms, as in an electride, count as an atom's unless the density has a maximum there."], "caution": "The crystal's structure or ground state is in some doubt; see the notes after the results.", "values": {"mean_charges_e": {"Y": 1.5, "Ni": -1.59, "Ga": -1.4}, "mean_basin_volumes_Å3": {"Y": 16.4, "Ni": 23.8, "Ga": 27.6}}, "structure": {"cell": {"a": 3.441, "c": 7.105}, "sites": [["Y", "2g", 0, 0, 0.232], ["Ni", "1c", 0.5, 0.5, 0], ["Ga", "1d", 0.5, 0.5, 0.5]], "relaxed_in": "r²SCAN", "starting_structure": "a calculated one from the Alexandria database"}, "ground_state": {"method": "r²SCAN", "program": "our DFT code", "energy_above_hull_meV_per_atom": 87, "magnetic_order": "antiferromagnetic", "kind_of_order_is_decided_in_this_method": false}, "notes_on_the_results": {"notes": ["The remaining notes are on the crystal's structure and ground state.", "Another structure of this formula, one from Alexandria in space group P2_1/m, lies 44 meV per atom below the crystal.", "The magnetic order is undecided, since the lowest states are too close to rank with confidence. Only some starts reach its moments, and DFT often gives such a metal moments that the real one lacks, so this one's may not be real."]}, "run_times": {"this_property": ["Our DFT code, r²SCAN single point with Bader charges (8 atoms, 1,280 k-points, spin-polarised): 24 s on 16 vCPUs (Intel Xeon)."]}}